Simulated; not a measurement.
{"formula": "BiCrSbO6", "space_group": "P4_2nm", "property": "electric field gradients and quadrupole couplings", "method": {"name": "r²SCAN+U (U = 1 eV on Cr)", "program": "dft", "known_error": "In our tests on 74 crystals, none a known magnet or with a U, 83 quadrupole couplings lay typically 10% from the measured ones, but small ones can be far off, and in four salts with nearly degenerate d orbitals Fe's Mössbauer splittings were mostly 1.6 to 3 times too large."}, "notes": ["The gradients are for atoms at rest. Vzz is the tensor's principal value of largest size. A coupling is the size of eQVzz/h, for the isotope's tabulated quadrupole moment Q (Stone, IAEA, INDC(NDS)-0833, 2021, and for Bi arXiv:2503.19488). A site's number counts its element's sites in the structure's order. The gradients are calculated with harder PAW data than usual, which can change the gradients at elements other than Bi by about a tenth.", "Spin–orbit coupling is left out, which can move the gradients at and beside Bi and Sb. In our tests it moved some heavy elements' by next to nothing, and Bi's in Bi₂Se₃ by over half.", "The gradients are those of the magnetic state, whose order, uneven filling of the orbitals or slight distortion can give a site a gradient or an asymmetry that the structure's symmetry forbids. Where it makes a site's atoms differ, the largest is given. An NQR line leaves out the hyperfine field of that order, which would split it.", "The remaining notes are on the crystal's structure and ground state.", "A non-collinear magnetic order, of which none was calculated, may be lower.", "In our tests on oxides, the gap in r²SCAN with a U missed measured ones by 0.5 eV on average, and was about as often too wide as too narrow.", "r²SCAN+U can choose the wrong magnetic order, or give one to a crystal that really has none."], "caution": "Some of these results are doubtful; see the notes after them.", "structure": {"cell": {"a": 4.777, "c": 9.63}, "sites": [["Bi", "2a", 0, 0, 0], ["Cr", "2a", 0, 0, 0.3305], ["Sb", "2a", 0, 0, 0.6674], ["O", "4c", 0.1752, 0.1752, 0.5001], ["O", "4c", 0.2032, 0.2032, 0.8174], ["O", "4c", 0.2028, 0.2028, 0.1816]], "relaxed_in": "r²SCAN+U (U = 1 eV on Cr)", "starting_structure": "a calculated one from the Alexandria database"}, "values": {"sites": {"Bi": {"Vzz_1e21_V_per_m2": 14.6, "asymmetry": 0.22, "Vzz_axis": "at right angles to c", "isotope": "209Bi", "quadrupole_coupling_size_MHz": 149, "highest_NQR_line_MHz": 24.7}, "Cr": {"Vzz_1e21_V_per_m2": 1.01, "asymmetry": 0.93, "isotope": "53Cr", "quadrupole_coupling_size_MHz": 3.68, "highest_NQR_line_MHz": 2.08}, "Sb": {"Vzz_1e21_V_per_m2": -6.82, "asymmetry": 0.08, "isotope": "121Sb", "quadrupole_coupling_size_MHz": 89.6, "highest_NQR_line_MHz": 26.8}, "O1": {"Vzz_1e21_V_per_m2": -10.1, "asymmetry": 0.58, "isotope": "17O", "quadrupole_coupling_size_MHz": 6.23, "highest_NQR_line_MHz": 1.77}, "O2": {"Vzz_1e21_V_per_m2": -11.8, "asymmetry": 0.52, "isotope": "17O", "quadrupole_coupling_size_MHz": 7.28, "highest_NQR_line_MHz": 2.08}, "O3": {"Vzz_1e21_V_per_m2": -11.5, "asymmetry": 0.55, "isotope": "17O", "quadrupole_coupling_size_MHz": 7.1, "highest_NQR_line_MHz": 2.02}}}, "ground_state": {"method": "r²SCAN+U", "program": "dft", "energy_above_hull_meV_per_atom": 121, "magnetic_order": "antiferromagnetic"}, "notes_on_the_results": {"notes": ["By Löwdin's projections, Bi's p orbital along the axis of Vzz holds 0.51 electrons, and the two across it 0.53 each on average. These counts move charge from anions to cations, so they compare only between sites with like neighbours, and to about 0.03 electron. In our tests an imbalance of under 0.2 electron followed the gradient poorly.", "Where the asymmetry is near 1, Vzz's sign and axis say little.", "The remaining notes are on the crystal's structure and ground state.", "The electrons with a U may settle in several states, and this is the lowest that a search found in this cell.", "The ground state's band edges weren't searched for again with spin–orbit coupling, so its gap with that may be too wide."]}, "run_times": {"this_property": ["r²SCAN+U single point with electric field gradients (36 atoms, 216 k-points, spin-polarised, 800 eV cutoff): 2.8 min on 32 vCPUs (AMD EPYC).", "r²SCAN+U single point (36 atoms, 216 k-points, spin-polarised): 2.6 min on 16 vCPUs (AMD EPYC).", "Together these used 2.2 vCPU-hours."]}}